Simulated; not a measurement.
{"formula": "In3SnTe4", "space_group": "I4/mmm", "property": "optical response and colour of a metal", "method": {"name": "r²SCAN+rVV10", "program": "dft", "known_error": "In our tests on 21 metals, its reflectance near 633 nm missed the measured one by 4 percentage points in the median, but by 19 to 28 in copper, TiN and AuAl₂, and in an earlier test by 38 in VN."}, "notes": ["The spectrum is that of independent particles, without local fields or spin–orbit coupling. The free electrons' damping isn't calculated, but taken as 0.1 eV. The transitions between bands are smeared by 0.1 eV, and their lifetimes, which would smooth peaks and dips, are left out.", "A reflectance is a flat surface's at normal incidence, and the colour is that of its mirror reflection in daylight. They and ε are means over polarisations. The film is free-standing and has that mean ε, and the sunlight is AM1.5G. The sphere is far smaller than the wavelength, and a value for a range is a mean over photon energy.", "The lowest plasmon is taken as the first energy at which ε₁ rises through zero with an ε₂ under 2, or under 5 if that zero is sharp. The strongest peak of energy loss can lie far higher. Over 8 eV ε₁ often grazes zero, so the plasmon can be many eV wide, and another zero could have counted. Its energy hasn't been tested against measurement."], "structure": {"cell": {"a": 6.237, "c": 12.413}, "sites": [["In", "2a", 0, 0, 0], ["In", "4d", 0, 0.5, 0.25], ["Sn", "2b", 0, 0, 0.5], ["Te", "4c", 0, 0.5, 0], ["Te", "4e", 0, 0, 0.2487]], "relaxed_in": "r²SCAN+rVV10", "starting_structure": "a calculated one from the Alexandria database"}, "values": {"unscreened_plasma_energy_of_free_electrons_eV": 4.78, "least_unscreened_plasma_energy_over_polarisations_eV": 4.57, "polarisation_of_plasmon_and_onset": "along c", "lowest_plasmon_eV": 14.18, "interband_onset_eV": null, "reflectance_percent": {"450 nm": 58, "550 nm": 56, "633 nm": 46, "650 nm": 45}, "permittivity_at_633_nm": {"ε1": 11, "ε2": 17}, "interband_ε2": {"0.5 eV": 62, "0.75 eV": 32, "1 eV": 15, "1.25 eV": 7.0, "1.5 eV": 7.7, "2 eV": 18, "3 eV": 16, "5 eV": 5.2}, "colour_CIELAB": {"L*": 79, "a*": -8, "b*": -4, "C*": 9}, "sunlight_absorbed_by_an_opaque_piece_percent": 42, "daylight_through_a_10_nm_film_percent": 17, "width_of_hyperbolic_range_eV": 0.0, "absorption_of_a_small_sphere_in_water_um2_per_um3": {"400 to 700 nm": 12, "700 to 1350 nm": 9.1}, "mean_interband_ε2_from_800_to_2500_nm": 20}, "ground_state": {"method": "r²SCAN+rVV10", "program": "dft", "energy_above_hull_meV_per_atom": 46, "magnetic_order": "none"}, "notes_on_the_results": {"notes": ["The free electrons' plasma energy is 4.78 eV (4.6 across c and 5.2 along c). The plasmon is given for light polarised along c, where the crystal conducts best. That polarisation's ε₁ first rises through zero at 1.42 eV, but with an ε₂ of 5.4 that is too damped to count as a plasmon. The lowest zero that is sharp, or has little loss, is the plasmon at 14.18 eV.", "Up to 8 eV, the mean ε₂ of the transitions between bands has local peaks of 31 at 2.3 eV and 5.6 at 6.6 eV. For light polarised along c, the ε₂ of the transitions between bands is already over 1 at 0.3 eV, the lowest energy that is looked at, so no onset is given. A clear window, in which it stays under 1 just above the plasmon, is looked for only where the plasmon lies under 5 eV.", "At 633 nm, depending on the polarisation, it reflects 43% across c and 51% along c, a contrast of 7 points by the unrounded values.", "Between 0.5 and 5 eV, a small sphere of it in water absorbs with its most prominent peak at 1.36 eV, where its cross-section for each volume is 20 μm² per μm³ and ε is −3.0 + 5.2i for the polarisation that absorbs most. By 5 eV that cross-section has risen further, to 102. The sphere's plasmon needs ε₁ near −3.5 and a small ε₂.", "From 2.32 eV to 2.38 eV, ε₁ is negative for one polarisation and positive for another. But to count as hyperbolic it has to be larger in size than ε₂ in both, and no such range is 0.05 eV wide. Within that stretch it comes nearest at 2.35 eV, where ε is 2.8 + 31i across c and −2.7 + 31i along c."]}, "run_times": {"this_property": ["r²SCAN+rVV10 single point with independent-particle optics (8 atoms, 245 k-points, 126 bands, k·p interpolation between the k-points): 86 s on 4 vCPUs (AMD EPYC)."]}}